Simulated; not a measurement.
{"material": "amorphous Al₂Sn₂O₇ on GaN", "family": "amorphous insulators on GaN and silicon carbide", "design": {"channel": "GaN", "host": "Al", "guest": "Sn", "share": 0.5, "nitrogen": 0}, "what": "one periodic stack of amorphous Al₂Sn₂O₇ and GaN(0001), with two interfaces", "formula": "Al22Ga120Sn22H18N120O86", "method": "Quenched from the melt with the learned potential PET-MAD, and partly relaxed in r²SCAN with the channel's inner planes held. The barriers use this stack's line-up, HSE06 edges for the channel, and dielectric-dependent PBE0 edges for the vibrating glass. The channel is two mirrored halves, whose backs are capped with hydrogen and face each other across a gap.", "check_against_measurements": {"summary": "Barriers for holes were compared with 18 photoemission values from three groups, mostly of simple oxides on GaN. A change of insulator within one group's values was 0.63 eV off, against 1.03 eV for predicting no change, but among the metal oxides alone it was hardly better than predicting no change. Barriers for electrons failed the same check (1.6 eV off, no better than no change), and oxynitrides, the interface's own dipole and the other properties are unchecked.", "properties": {"barrier for holes": {"bar": "missed, with an error in a change of 0.63 eV, where 0.5 was allowed and predicting no change gives 1.03", "least_change_taken_as_resolved": "0.65 eV"}}, "failed": {"barrier for electrons": "an error in a change of 1.63 eV, against a bar of 0.50 and 1.60 for predicting no change"}}, "known_limit": "Against 12 measured cases on GaN and SiC, ten of this method's conduction edges were within about 0.8 eV, as often high as low. MgO's was about 3 eV too low, and that of an oxide of Al and Ti 1.5 eV too high. So a change in the barrier for electrons between insulators was no better than predicting none.", "caveats": ["By our own rule, a cell is partly crystallised if its cations' strongest Bragg peak is over half a perfect crystal's. Glassy ones have 0.15 to 0.4 of it, and some lie between.", "The hybrid's gaps of these glasses can miss those of real films by about 2 eV either way. Silica's is 9.9 eV against a measured 8.9 (Afanas'ev and Stesmans, 2000), and MgO's barriers on GaN are 2.3 eV for holes and 0.1 for electrons, against a measured 1.2 and 2.8 (Supardan and colleagues, 2019)."], "against_photoemission": "This very pair wasn't compared. In the check's Al₂O₃ on GaN, the insulator's conduction edge over the channel's valence edge is 0.13 eV above the median of 3 series of measurements (whose values span 0.8 eV), and the barrier for holes is within 0.1 eV of the median of 2 series of measurements (whose values span 0.8 eV). In the check's Al₀.₆₄Ti₀.₃₆O₁.₆₈ on GaN, the insulator's conduction edge over the channel's valence edge is 1.55 eV above one group's measured value, and the barrier for holes is 0.66 eV above one group's measured value. This design may miss by another amount.", "quench_ps": 13.8, "partly_crystallised": false, "strongest_bragg_peak_of_the_cations": 0.186, "barriers_ev": {"electrons": -0.29, "holes": 1.475}, "r2scan_gap_at_one_k_point_ev": 1.83, "largest_force_left_ev_angstrom": 0.39, "structure_from_learned_potential": {"lattice_angstrom": [[9.567, 5.524, 0.0], [-9.567, 5.524, 0.0], [0.0, 0.0, 46.19]], "sites_fractional": [["Ga", 0.0033, 0.4989, 0.6088], ["Ga", 0.1674, 0.8323, 0.606], ["Ga", 0.9989, 0.9981, 0.6069], ["Ga", 0.164, 0.3299, 0.6098], ["Ga", 0.3336, 0.6613, 0.6071], ["Ga", 0.33, 0.1673, 0.6033], ["Ga", 0.5037, 0.5, 0.6068], ["Ga", 0.6697, 0.8292, 0.6071], ["Ga", 0.4965, 0.988, 0.6061], ["Ga", 0.6671, 0.3273, 0.6067], ["Ga", 0.8369, 0.6642, 0.6077], ["Ga", 0.8296, 0.1612, 0.609], ["N", 0.1685, 0.6657, 0.5933], ["N", 0.3342, 0.9996, 0.593], ["N", 0.1608, 0.1649, 0.5923], ["N", 0.3341, 0.4942, 0.5938], ["N", 0.5013, 0.8239, 0.5927], ["N", 0.5028, 0.3328, 0.5931], ["N", 0.6704, 0.6641, 0.5931], ["N", 0.8326, 0.9981, 0.5936], ["N", 0.6639, 0.1595, 0.5936], ["N", 0.8347, 0.4959, 0.5943], ["N", 0.9996, 0.832, 0.593], ["N", 0.9944, 0.3291, 0.5944], ["Ga", 0.1667, 0.6661, 0.5513], ["Ga", 0.3335, 0.9996, 0.5508], ["Ga", 0.1648, 0.167, 0.5508], ["Ga", 0.333, 0.4985, 0.5517], ["Ga", 0.5003, 0.8315, 0.5509], ["Ga", 0.5011, 0.3341, 0.5508], ["Ga", 0.6673, 0.6665, 0.5512], ["Ga", 0.8332, 0.0002, 0.5515], ["Ga", 0.6671, 0.1658, 0.5514], ["Ga", 0.8342, 0.4997, 0.5517], ["Ga", 0.9996, 0.8333, 0.5511], ["Ga", 0.9991, 0.3326, 0.5522], ["N", 0.0, 0.5, 0.5374], ["N", 0.1667, 0.8333, 0.5374], ["N", 0.0, 0.0, 0.5374], ["N", 0.1667, 0.3333, 0.5374], ["N", 0.3333, 0.6667, 0.5374], ["N", 0.3333, 0.1667, 0.5374], ["N", 0.5, 0.5, 0.5374], ["N", 0.6667, 0.8333, 0.5374], ["N", 0.5, 0.0, 0.5374], ["N", 0.6667, 0.3333, 0.5374], ["N", 0.8333, 0.6667, 0.5374], ["N", 0.8333, 0.1667, 0.5374], ["Ga", 0.0, 0.5, 0.495], ["Ga", 0.1667, 0.8333, 0.495], ["Ga", 0.0, 0.0, 0.495], ["Ga", 0.1667, 0.3333, 0.495], ["Ga", 0.3333, 0.6667, 0.495], ["Ga", 0.3333, 0.1667, 0.495], ["Ga", 0.5, 0.5, 0.495], ["Ga", 0.6667, 0.8333, 0.495], ["Ga", 0.5, 0.0, 0.495], ["Ga", 0.6667, 0.3333, 0.495], ["Ga", 0.8333, 0.6667, 0.495], ["Ga", 0.8333, 0.1667, 0.495], ["N", 0.1667, 0.6667, 0.4811], ["N", 0.3333, 1.0, 0.4811], ["N", 0.1667, 0.1667, 0.4811], ["N", 0.3333, 0.5, 0.4811], ["N", 0.5, 0.8333, 0.4811], ["N", 0.5, 0.3333, 0.4811], ["N", 0.6667, 0.6667, 0.4811], ["N", 0.8333, 1.0, 0.4811], ["N", 0.6667, 0.1667, 0.4811], ["N", 0.8333, 0.5, 0.4811], ["N", 0.0, 0.8333, 0.4811], ["N", 1.0, 0.3333, 0.4811], ["Ga", 0.1667, 0.6667, 0.4388], ["Ga", 0.3333, 1.0, 0.4388], ["Ga", 0.1667, 0.1667, 0.4388], ["Ga", 0.3333, 0.5, 0.4388], ["Ga", 0.5, 0.8333, 0.4388], ["Ga", 0.5, 0.3333, 0.4388], ["Ga", 0.6667, 0.6667, 0.4388], ["Ga", 0.8333, 1.0, 0.4388], ["Ga", 0.6667, 0.1667, 0.4388], ["Ga", 0.8333, 0.5, 0.4388], ["Ga", 0.0, 0.8333, 0.4388], ["Ga", 1.0, 0.3333, 0.4388], ["N", 0.0, 0.5, 0.4249], ["N", 0.1667, 0.8333, 0.4249], ["N", 0.0, 0.0, 0.4249], ["N", 0.1667, 0.3333, 0.4249], ["N", 0.3333, 0.6667, 0.4249], ["N", 0.3333, 0.1667, 0.4249], ["N", 0.5, 0.5, 0.4249], ["N", 0.6667, 0.8333, 0.4249], ["N", 0.5, 0.0, 0.4249], ["N", 0.6667, 0.3333, 0.4249], ["N", 0.8333, 0.6667, 0.4249], ["N", 0.8333, 0.1667, 0.4249], ["Ga", 0.0, 0.5, 0.3825], ["Ga", 0.1667, 0.8333, 0.3825], ["Ga", 0.0, 0.0, 0.3825], ["Ga", 0.1667, 0.3333, 0.3825], ["Ga", 0.3333, 0.6667, 0.3825], ["Ga", 0.3333, 0.1667, 0.3825], ["Ga", 0.5, 0.5, 0.3825], ["Ga", 0.6667, 0.8333, 0.3825], ["Ga", 0.5, 0.0, 0.3825], ["Ga", 0.6667, 0.3333, 0.3825], ["Ga", 0.8333, 0.6667, 0.3825], ["Ga", 0.8333, 0.1667, 0.3825], ["N", 0.1667, 0.6667, 0.3687], ["N", 0.3333, 1.0, 0.3687], ["N", 0.1667, 0.1667, 0.3687], ["N", 0.3333, 0.5, 0.3687], ["N", 0.5, 0.8333, 0.3687], ["N", 0.5, 0.3333, 0.3687], ["N", 0.6667, 0.6667, 0.3687], ["N", 0.8333, 1.0, 0.3687], ["N", 0.6667, 0.1667, 0.3687], ["N", 0.8333, 0.5, 0.3687], ["N", 0.0, 0.8333, 0.3687], ["N", 1.0, 0.3333, 0.3687], ["H", 0.3333, 1.0, 0.3466], ["H", 0.1667, 0.1667, 0.3466], ["H", 0.3333, 0.5, 0.3466], ["H", 0.5, 0.8333, 0.3466], ["H", 0.6667, 0.6667, 0.3466], ["H", 0.6667, 0.1667, 0.3466], ["H", 0.8333, 0.5, 0.3466], ["H", 0.0, 0.8333, 0.3466], ["H", 1.0, 0.3333, 0.3466], ["Ga", 0.005, 0.5037, 0.0012], ["Ga", 0.1729, 0.8392, 0.0003], ["Ga", 0.0024, 0.0035, 0.0011], ["Ga", 0.1695, 0.335, 0.0008], ["Ga", 0.3377, 0.6683, 0.9985], ["Ga", 0.3385, 0.1779, 0.9991], ["Ga", 0.5079, 0.5046, 0.9995], ["Ga", 0.6709, 0.8339, 0.9987], ["Ga", 0.5016, 0.0043, 0.9982], ["Ga", 0.6694, 0.3366, 0.9993], ["Ga", 0.8366, 0.67, 0.0002], ["Ga", 0.8333, 0.166, 0.0011], ["N", 0.173, 0.6721, 0.0142], ["N", 0.3367, 0.0081, 0.013], ["N", 0.1704, 0.1699, 0.0145], ["N", 0.3385, 0.5015, 0.0136], ["N", 0.5041, 0.8374, 0.0122], ["N", 0.5045, 0.3371, 0.0142], ["N", 0.6713, 0.6705, 0.0144], ["N", 0.8341, 1.0, 0.0145], ["N", 0.6675, 0.1692, 0.0139], ["N", 0.8362, 0.5021, 0.0137], ["N", 0.0045, 0.8369, 0.0139], ["N", 0.0015, 0.3343, 0.0139], ["Ga", 0.1682, 0.6677, 0.056], ["Ga", 0.3342, 0.0016, 0.0555], ["Ga", 0.1677, 0.1672, 0.0563], ["Ga", 0.3345, 0.5005, 0.0557], ["Ga", 0.5008, 0.8341, 0.055], ["Ga", 0.5006, 0.3337, 0.056], ["Ga", 0.6672, 0.6673, 0.0561], ["Ga", 0.8329, 0.9994, 0.0563], ["Ga", 0.6662, 0.1669, 0.0558], ["Ga", 0.8332, 0.4999, 0.056], ["Ga", 0.0006, 0.8337, 0.056], ["Ga", 0.0001, 0.3332, 0.0562], ["N", 0.0, 0.5, 0.0701], ["N", 0.1667, 0.8333, 0.0701], ["N", 0.0, 0.0, 0.0701], ["N", 0.1667, 0.3333, 0.0701], ["N", 0.3333, 0.6667, 0.0701], ["N", 0.3333, 0.1667, 0.0701], ["N", 0.5, 0.5, 0.0701], ["N", 0.6667, 0.8333, 0.0701], ["N", 0.5, 0.0, 0.0701], ["N", 0.6667, 0.3333, 0.0701], ["N", 0.8333, 0.6667, 0.0701], ["N", 0.8333, 0.1667, 0.0701], ["Ga", 0.0, 0.5, 0.1125], ["Ga", 0.1667, 0.8333, 0.1125], ["Ga", 0.0, 0.0, 0.1125], ["Ga", 0.1667, 0.3333, 0.1125], ["Ga", 0.3333, 0.6667, 0.1125], ["Ga", 0.3333, 0.1667, 0.1125], ["Ga", 0.5, 0.5, 0.1125], ["Ga", 0.6667, 0.8333, 0.1125], ["Ga", 0.5, 0.0, 0.1125], ["Ga", 0.6667, 0.3333, 0.1125], ["Ga", 0.8333, 0.6667, 0.1125], ["Ga", 0.8333, 0.1667, 0.1125], ["N", 0.1667, 0.6667, 0.1263], ["N", 0.3333, 1.0, 0.1263], ["N", 0.1667, 0.1667, 0.1263], ["N", 0.3333, 0.5, 0.1263], ["N", 0.5, 0.8333, 0.1263], ["N", 0.5, 0.3333, 0.1263], ["N", 0.6667, 0.6667, 0.1263], ["N", 0.8333, 1.0, 0.1263], ["N", 0.6667, 0.1667, 0.1263], ["N", 0.8333, 0.5, 0.1263], ["N", 0.0, 0.8333, 0.1263], ["N", 1.0, 0.3333, 0.1263], ["Ga", 0.1667, 0.6667, 0.1687], ["Ga", 0.3333, 1.0, 0.1687], ["Ga", 0.1667, 0.1667, 0.1687], ["Ga", 0.3333, 0.5, 0.1687], ["Ga", 0.5, 0.8333, 0.1687], ["Ga", 0.5, 0.3333, 0.1687], ["Ga", 0.6667, 0.6667, 0.1687], ["Ga", 0.8333, 1.0, 0.1687], ["Ga", 0.6667, 0.1667, 0.1687], ["Ga", 0.8333, 0.5, 0.1687], ["Ga", 0.0, 0.8333, 0.1687], ["Ga", 1.0, 0.3333, 0.1687], ["N", 0.0, 0.5, 0.1825], ["N", 0.1667, 0.8333, 0.1825], ["N", 0.0, 0.0, 0.1825], ["N", 0.1667, 0.3333, 0.1825], ["N", 0.3333, 0.6667, 0.1825], ["N", 0.3333, 0.1667, 0.1825], ["N", 0.5, 0.5, 0.1825], ["N", 0.6667, 0.8333, 0.1825], ["N", 0.5, 0.0, 0.1825], ["N", 0.6667, 0.3333, 0.1825], ["N", 0.8333, 0.6667, 0.1825], ["N", 0.8333, 0.1667, 0.1825], ["Ga", 0.0, 0.5, 0.2249], ["Ga", 0.1667, 0.8333, 0.2249], ["Ga", 0.0, 0.0, 0.2249], ["Ga", 0.1667, 0.3333, 0.2249], ["Ga", 0.3333, 0.6667, 0.2249], ["Ga", 0.3333, 0.1667, 0.2249], ["Ga", 0.5, 0.5, 0.2249], ["Ga", 0.6667, 0.8333, 0.2249], ["Ga", 0.5, 0.0, 0.2249], ["Ga", 0.6667, 0.3333, 0.2249], ["Ga", 0.8333, 0.6667, 0.2249], ["Ga", 0.8333, 0.1667, 0.2249], ["N", 0.1667, 0.6667, 0.2388], ["N", 0.3333, 1.0, 0.2388], ["N", 0.1667, 0.1667, 0.2388], ["N", 0.3333, 0.5, 0.2388], ["N", 0.5, 0.8333, 0.2388], ["N", 0.5, 0.3333, 0.2388], ["N", 0.6667, 0.6667, 0.2388], ["N", 0.8333, 1.0, 0.2388], ["N", 0.6667, 0.1667, 0.2388], ["N", 0.8333, 0.5, 0.2388], ["N", 0.0, 0.8333, 0.2388], ["N", 1.0, 0.3333, 0.2388], ["H", 0.3333, 1.0, 0.2609], ["H", 0.1667, 0.1667, 0.2609], ["H", 0.3333, 0.5, 0.2609], ["H", 0.5, 0.8333, 0.2609], ["H", 0.6667, 0.6667, 0.2609], ["H", 0.6667, 0.1667, 0.2609], ["H", 0.8333, 0.5, 0.2609], ["H", 0.0, 0.8333, 0.2609], ["H", 1.0, 0.3333, 0.2609], ["O", 0.1221, 0.5947, 0.9108], ["O", 0.46, 0.8238, 0.8086], ["O", 0.7522, 0.3461, 0.8632], ["O", 0.3221, 0.0106, 0.7302], ["O", 0.6227, 0.581, 0.7417], ["O", 0.5479, 0.5065, 0.6469], ["Al", 0.7228, 0.517, 0.7184], ["O", 0.5664, 0.6909, 0.6953], ["O", 0.0657, 0.6326, 0.8593], ["O", 0.4975, 0.1845, 0.9173], ["Al", 0.297, 0.3079, 0.8374], ["O", 0.6724, 0.3967, 0.8023], ["O", 0.3165, 0.5292, 0.6966], ["O", 0.0323, 0.529, 0.6486], ["O", 0.5467, 0.4661, 0.9099], ["O", 0.0312, 0.5213, 0.9617], ["O", 0.3053, 0.1971, 0.6421], ["Sn", 0.6715, 0.1746, 0.934], ["O", 0.654, 0.3243, 0.9593], ["Al", 0.4612, 0.5219, 0.7169], ["O", 0.8674, 0.8534, 0.9163], ["O", 0.5565, 0.7056, 0.902], ["O", 0.1428, 0.3453, 0.6473], ["O", 0.7084, 0.821, 0.6469], ["Sn", 0.8388, 0.0051, 0.9363], ["O", 0.903, 0.3385, 0.8145], ["O", 0.2033, 0.5518, 0.8133], ["Al", 0.2263, 0.7607, 0.8783], ["O", 0.9934, 0.606, 0.8044], ["Sn", 0.9179, 0.468, 0.8875], ["O", 0.9958, 0.0061, 0.6477], ["Al", 0.0393, 0.92, 0.9006], ["O", 0.3393, 0.714, 0.7534], ["O", 0.0202, 0.16, 0.9145], ["Sn", 0.7585, 0.1892, 0.8457], ["Sn", 0.1801, 0.0187, 0.6677], ["O", 0.5388, 0.9691, 0.7616], ["O", 0.4523, 0.329, 0.7784], ["O", 0.7823, 0.6854, 0.6997], ["O", 0.4895, 0.0227, 0.9587], ["Al", 0.8832, 0.3754, 0.7176], ["O", 0.8161, 0.6926, 0.7876], ["O", 0.3762, 0.7207, 0.8665], ["O", 0.7872, 0.1102, 0.6487], ["O", 0.3447, 0.6513, 0.9596], ["O", 0.366, 0.1941, 0.8319], ["Sn", 0.6029, 0.107, 0.6697], ["O", 0.0358, 0.3951, 0.8653], ["Al", 0.0469, 0.2568, 0.8816], ["Al", 0.4738, 0.9542, 0.8331], ["Al", 0.1542, 0.4795, 0.6686], ["O", 0.6719, 0.9982, 0.9149], ["O", 0.4886, 0.9424, 0.6443], ["Al", 0.0517, 0.5077, 0.8319], ["O", 0.0123, 0.0433, 0.9624], ["O", 0.5877, 0.1318, 0.8197], ["Sn", 0.3289, 0.9916, 0.9294], ["O", 0.7555, 0.4114, 0.7448], ["Al", 0.4378, 0.5236, 0.8926], ["O", 0.8626, 0.5068, 0.6977], ["Al", 0.1589, 0.1779, 0.9415], ["Al", 0.5315, 0.8608, 0.892], ["Sn", 0.4833, 0.312, 0.6655], ["Al", 0.2852, 0.3102, 0.7716], ["Sn", 0.1923, 0.5308, 0.7315], ["O", 0.5983, 0.9811, 0.86], ["O", 0.1903, 0.0629, 0.9181], ["Al", 0.6905, 0.667, 0.6658], ["O", 0.8871, 0.1231, 0.8614], ["Sn", 0.0201, 0.6749, 0.9379], ["O", 0.3782, 0.874, 0.9038], ["Al", 0.5018, 0.225, 0.804], ["Sn", 0.8585, 0.4349, 0.7828], ["Sn", 0.0101, 0.6701, 0.6736], ["Sn", 0.622, 0.5372, 0.7841], ["Al", 0.9943, 0.7626, 0.794], ["O", 0.8544, 0.3041, 0.9148], ["O", 0.3393, 0.2228, 0.959], ["O", 0.5577, 0.5057, 0.9614], ["O", 0.7022, 0.8237, 0.9594], ["Sn", 0.33, 0.8986, 0.7611], ["O", 0.8553, 0.159, 0.7501], ["O", 0.3612, 0.0337, 0.7939], ["O", 0.3208, 0.4448, 0.7455], ["O", 0.6598, 0.841, 0.7491], ["Sn", 0.1283, 0.9748, 0.7319], ["O", 0.1469, 0.1407, 0.7598], ["Al", 0.5141, 0.3394, 0.9399], ["O", 0.1139, 0.8208, 0.7633], ["O", 0.1727, 0.1212, 0.701], ["O", 0.5146, 0.6381, 0.7948], ["O", 0.2013, 0.6716, 0.6946], ["O", 0.4274, 0.1196, 0.6786], ["O", 0.8418, 0.6608, 0.6478], ["O", 0.162, 0.3294, 0.9604], ["O", 0.0796, 0.9367, 0.812], ["O", 0.0016, 0.4567, 0.7505], ["O", 0.0008, 0.9095, 0.8649], ["O", 0.3023, 0.9082, 0.8472], ["Sn", 0.9834, 0.0328, 0.8391], ["O", 0.7307, 0.203, 0.7049], ["Al", 0.254, 0.0072, 0.8251], ["O", 0.7942, 0.9584, 0.7002], ["Sn", 0.6819, 0.0241, 0.729], ["O", 0.8686, 0.0236, 0.806], ["O", 0.6436, 0.293, 0.6469], ["O", 0.7967, 0.1323, 0.9621], ["O", 0.5277, 0.9351, 0.6987], ["O", 0.1576, 0.8471, 0.6456], ["Sn", 0.1916, 0.5011, 0.9382], ["Al", 0.7504, 0.7988, 0.7222], ["Al", 0.5151, 0.7914, 0.7738], ["O", 0.1792, 0.8451, 0.9596], ["O", 0.8592, 0.6797, 0.9605], ["O", 0.2271, 0.3205, 0.8051], ["O", 0.5399, 0.4206, 0.7019], ["O", 0.127, 0.8222, 0.904], ["O", 0.8576, 0.5852, 0.9103], ["O", 0.1485, 0.2068, 0.8587], ["Al", 0.8367, 0.9894, 0.6632], ["O", 0.0661, 0.8476, 0.6954], ["O", 0.921, 0.9017, 0.7428], ["Sn", 0.3851, 0.6294, 0.8294], ["O", 0.4096, 0.4801, 0.8532], ["Sn", 0.4138, 0.7451, 0.6814], ["Sn", 0.9435, 0.0618, 0.7672], ["Sn", 0.6959, 0.6626, 0.9318], ["O", 0.2612, 0.4271, 0.9057], ["O", 0.043, 0.3982, 0.7008], ["O", 0.3208, 0.6348, 0.6465]]}, "structure_after_r2scan": {"lattice_angstrom": [[9.567, 5.524, 0.0], [-9.567, 5.524, 0.0], [0.0, 0.0, 46.19]], "sites_fractional": [["Ga", 0.0014, 0.4983, 0.6093], ["Ga", 0.1665, 0.8334, 0.6071], ["Ga", 0.9945, 0.9975, 0.6078], ["Ga", 0.1606, 0.3287, 0.6096], ["Ga", 0.3321, 0.6636, 0.6089], ["Ga", 0.3255, 0.1655, 0.6036], ["Ga", 0.5009, 0.4993, 0.6065], ["Ga", 0.6658, 0.8281, 0.6073], ["Ga", 0.4951, 0.9907, 0.6054], ["Ga", 0.6629, 0.3267, 0.6071], ["Ga", 0.8385, 0.6641, 0.6064], ["Ga", 0.826, 0.1598, 0.6097], ["N", 0.1665, 0.666, 0.5942], ["N", 0.331, 0.9995, 0.5929], ["N", 0.157, 0.1635, 0.5925], ["N", 0.3317, 0.4958, 0.5945], ["N", 0.4989, 0.824, 0.5931], ["N", 0.4986, 0.3314, 0.5932], ["N", 0.6694, 0.6637, 0.5934], ["N", 0.8291, 0.9969, 0.5939], ["N", 0.6632, 0.1615, 0.5936], ["N", 0.8324, 0.4938, 0.5944], ["N", 0.9997, 0.8337, 0.5932], ["N", 0.9916, 0.3285, 0.5948], ["Ga", 0.1668, 0.6664, 0.5517], ["Ga", 0.3328, 0.9995, 0.5507], ["Ga", 0.1641, 0.1667, 0.5509], ["Ga", 0.3326, 0.4992, 0.552], ["Ga", 0.4998, 0.831, 0.5511], ["Ga", 0.5006, 0.3338, 0.5508], ["Ga", 0.6672, 0.6667, 0.5511], ["Ga", 0.8331, 0.0003, 0.5516], ["Ga", 0.6673, 0.1663, 0.5514], ["Ga", 0.834, 0.499, 0.5516], ["Ga", 0.0003, 0.8342, 0.5512], ["Ga", 0.9985, 0.3325, 0.5523], ["N", 0.0, 0.5, 0.5374], ["N", 0.1667, 0.8333, 0.5374], ["N", 0.0, 0.0, 0.5374], ["N", 0.1667, 0.3333, 0.5374], ["N", 0.3333, 0.6667, 0.5374], ["N", 0.3333, 0.1667, 0.5374], ["N", 0.5, 0.5, 0.5374], ["N", 0.6667, 0.8333, 0.5374], ["N", 0.5, 0.0, 0.5374], ["N", 0.6667, 0.3333, 0.5374], ["N", 0.8333, 0.6667, 0.5374], ["N", 0.8333, 0.1667, 0.5374], ["Ga", 0.0, 0.5, 0.495], ["Ga", 0.1667, 0.8333, 0.495], ["Ga", 0.0, 0.0, 0.495], ["Ga", 0.1667, 0.3333, 0.495], ["Ga", 0.3333, 0.6667, 0.495], ["Ga", 0.3333, 0.1667, 0.495], ["Ga", 0.5, 0.5, 0.495], ["Ga", 0.6667, 0.8333, 0.495], ["Ga", 0.5, 0.0, 0.495], ["Ga", 0.6667, 0.3333, 0.495], ["Ga", 0.8333, 0.6667, 0.495], ["Ga", 0.8333, 0.1667, 0.495], ["N", 0.1667, 0.6667, 0.4811], ["N", 0.3333, 1.0, 0.4811], ["N", 0.1667, 0.1667, 0.4811], ["N", 0.3333, 0.5, 0.4811], ["N", 0.5, 0.8333, 0.4811], ["N", 0.5, 0.3333, 0.4811], ["N", 0.6667, 0.6667, 0.4811], ["N", 0.8333, 1.0, 0.4811], ["N", 0.6667, 0.1667, 0.4811], ["N", 0.8333, 0.5, 0.4811], ["N", 0.0, 0.8333, 0.4811], ["N", 1.0, 0.3333, 0.4811], ["Ga", 0.1667, 0.6667, 0.4388], ["Ga", 0.3333, 1.0, 0.4388], ["Ga", 0.1667, 0.1667, 0.4388], ["Ga", 0.3333, 0.5, 0.4388], ["Ga", 0.5, 0.8333, 0.4388], ["Ga", 0.5, 0.3333, 0.4388], ["Ga", 0.6667, 0.6667, 0.4388], ["Ga", 0.8333, 1.0, 0.4388], ["Ga", 0.6667, 0.1667, 0.4388], ["Ga", 0.8333, 0.5, 0.4388], ["Ga", 0.0, 0.8333, 0.4388], ["Ga", 1.0, 0.3333, 0.4388], ["N", 0.0, 0.5, 0.4249], ["N", 0.1667, 0.8333, 0.4249], ["N", 0.0, 0.0, 0.4249], ["N", 0.1667, 0.3333, 0.4249], ["N", 0.3333, 0.6667, 0.4249], ["N", 0.3333, 0.1667, 0.4249], ["N", 0.5, 0.5, 0.4249], ["N", 0.6667, 0.8333, 0.4249], ["N", 0.5, 0.0, 0.4249], ["N", 0.6667, 0.3333, 0.4249], ["N", 0.8333, 0.6667, 0.4249], ["N", 0.8333, 0.1667, 0.4249], ["Ga", 0.0, 0.5, 0.3825], ["Ga", 0.1667, 0.8333, 0.3825], ["Ga", 0.0, 0.0, 0.3825], ["Ga", 0.1667, 0.3333, 0.3825], ["Ga", 0.3333, 0.6667, 0.3825], ["Ga", 0.3333, 0.1667, 0.3825], ["Ga", 0.5, 0.5, 0.3825], ["Ga", 0.6667, 0.8333, 0.3825], ["Ga", 0.5, 0.0, 0.3825], ["Ga", 0.6667, 0.3333, 0.3825], ["Ga", 0.8333, 0.6667, 0.3825], ["Ga", 0.8333, 0.1667, 0.3825], ["N", 0.1667, 0.6667, 0.3687], ["N", 0.3333, 1.0, 0.3687], ["N", 0.1667, 0.1667, 0.3687], ["N", 0.3333, 0.5, 0.3687], ["N", 0.5, 0.8333, 0.3687], ["N", 0.5, 0.3333, 0.3687], ["N", 0.6667, 0.6667, 0.3687], ["N", 0.8333, 1.0, 0.3687], ["N", 0.6667, 0.1667, 0.3687], ["N", 0.8333, 0.5, 0.3687], ["N", 0.0, 0.8333, 0.3687], ["N", 1.0, 0.3333, 0.3687], ["H", 0.3333, 1.0, 0.3466], ["H", 0.1667, 0.1667, 0.3466], ["H", 0.3333, 0.5, 0.3466], ["H", 0.5, 0.8333, 0.3466], ["H", 0.6667, 0.6667, 0.3466], ["H", 0.6667, 0.1667, 0.3466], ["H", 0.8333, 0.5, 0.3466], ["H", 0.0, 0.8333, 0.3466], ["H", 1.0, 0.3333, 0.3466], ["Ga", 0.0031, 0.5038, 0.0015], ["Ga", 0.1712, 0.8388, 0.0006], ["Ga", 0.0008, 0.0034, 0.001], ["Ga", 0.1673, 0.3351, 0.0009], ["Ga", 0.336, 0.6686, 0.9988], ["Ga", 0.3363, 0.1784, 0.9993], ["Ga", 0.5072, 0.5045, 0.9994], ["Ga", 0.6699, 0.8333, 0.9984], ["Ga", 0.4995, 0.0039, 0.9989], ["Ga", 0.6677, 0.336, 0.9993], ["Ga", 0.8353, 0.6708, 0.0004], ["Ga", 0.8313, 0.1653, 0.001], ["N", 0.1715, 0.672, 0.0144], ["N", 0.3351, 0.0084, 0.0131], ["N", 0.1683, 0.17, 0.0144], ["N", 0.3374, 0.5014, 0.0134], ["N", 0.5034, 0.8373, 0.0121], ["N", 0.5035, 0.3372, 0.0142], ["N", 0.6699, 0.6706, 0.0143], ["N", 0.8326, 0.9995, 0.0143], ["N", 0.6662, 0.1692, 0.0138], ["N", 0.8344, 0.5024, 0.0135], ["N", 0.0034, 0.8374, 0.0139], ["N", 0.9992, 0.3341, 0.0139], ["Ga", 0.1681, 0.6678, 0.0563], ["Ga", 0.334, 0.0017, 0.0557], ["Ga", 0.1674, 0.1671, 0.0563], ["Ga", 0.3346, 0.5005, 0.0557], ["Ga", 0.5009, 0.834, 0.0551], ["Ga", 0.5005, 0.3339, 0.056], ["Ga", 0.667, 0.6673, 0.0561], ["Ga", 0.8327, 0.9993, 0.0562], ["Ga", 0.6662, 0.1671, 0.0559], ["Ga", 0.833, 0.5, 0.056], ["Ga", 0.0005, 0.8338, 0.0561], ["Ga", 0.9999, 0.3331, 0.0563], ["N", 0.0, 0.5, 0.0701], ["N", 0.1667, 0.8333, 0.0701], ["N", 0.0, 0.0, 0.0701], ["N", 0.1667, 0.3333, 0.0701], ["N", 0.3333, 0.6667, 0.0701], ["N", 0.3333, 0.1667, 0.0701], ["N", 0.5, 0.5, 0.0701], ["N", 0.6667, 0.8333, 0.0701], ["N", 0.5, 0.0, 0.0701], ["N", 0.6667, 0.3333, 0.0701], ["N", 0.8333, 0.6667, 0.0701], ["N", 0.8333, 0.1667, 0.0701], ["Ga", 0.0, 0.5, 0.1125], ["Ga", 0.1667, 0.8333, 0.1125], ["Ga", 0.0, 0.0, 0.1125], ["Ga", 0.1667, 0.3333, 0.1125], ["Ga", 0.3333, 0.6667, 0.1125], ["Ga", 0.3333, 0.1667, 0.1125], ["Ga", 0.5, 0.5, 0.1125], ["Ga", 0.6667, 0.8333, 0.1125], ["Ga", 0.5, 0.0, 0.1125], ["Ga", 0.6667, 0.3333, 0.1125], ["Ga", 0.8333, 0.6667, 0.1125], ["Ga", 0.8333, 0.1667, 0.1125], ["N", 0.1667, 0.6667, 0.1263], ["N", 0.3333, 1.0, 0.1263], ["N", 0.1667, 0.1667, 0.1263], ["N", 0.3333, 0.5, 0.1263], ["N", 0.5, 0.8333, 0.1263], ["N", 0.5, 0.3333, 0.1263], ["N", 0.6667, 0.6667, 0.1263], ["N", 0.8333, 1.0, 0.1263], ["N", 0.6667, 0.1667, 0.1263], ["N", 0.8333, 0.5, 0.1263], ["N", 0.0, 0.8333, 0.1263], ["N", 1.0, 0.3333, 0.1263], ["Ga", 0.1667, 0.6667, 0.1687], ["Ga", 0.3333, 1.0, 0.1687], ["Ga", 0.1667, 0.1667, 0.1687], ["Ga", 0.3333, 0.5, 0.1687], ["Ga", 0.5, 0.8333, 0.1687], ["Ga", 0.5, 0.3333, 0.1687], ["Ga", 0.6667, 0.6667, 0.1687], ["Ga", 0.8333, 1.0, 0.1687], ["Ga", 0.6667, 0.1667, 0.1687], ["Ga", 0.8333, 0.5, 0.1687], ["Ga", 0.0, 0.8333, 0.1687], ["Ga", 1.0, 0.3333, 0.1687], ["N", 0.0, 0.5, 0.1825], ["N", 0.1667, 0.8333, 0.1825], ["N", 0.0, 0.0, 0.1825], ["N", 0.1667, 0.3333, 0.1825], ["N", 0.3333, 0.6667, 0.1825], ["N", 0.3333, 0.1667, 0.1825], ["N", 0.5, 0.5, 0.1825], ["N", 0.6667, 0.8333, 0.1825], ["N", 0.5, 0.0, 0.1825], ["N", 0.6667, 0.3333, 0.1825], ["N", 0.8333, 0.6667, 0.1825], ["N", 0.8333, 0.1667, 0.1825], ["Ga", 0.0, 0.5, 0.2249], ["Ga", 0.1667, 0.8333, 0.2249], ["Ga", 0.0, 0.0, 0.2249], ["Ga", 0.1667, 0.3333, 0.2249], ["Ga", 0.3333, 0.6667, 0.2249], ["Ga", 0.3333, 0.1667, 0.2249], ["Ga", 0.5, 0.5, 0.2249], ["Ga", 0.6667, 0.8333, 0.2249], ["Ga", 0.5, 0.0, 0.2249], ["Ga", 0.6667, 0.3333, 0.2249], ["Ga", 0.8333, 0.6667, 0.2249], ["Ga", 0.8333, 0.1667, 0.2249], ["N", 0.1667, 0.6667, 0.2388], ["N", 0.3333, 1.0, 0.2388], ["N", 0.1667, 0.1667, 0.2388], ["N", 0.3333, 0.5, 0.2388], ["N", 0.5, 0.8333, 0.2388], ["N", 0.5, 0.3333, 0.2388], ["N", 0.6667, 0.6667, 0.2388], ["N", 0.8333, 1.0, 0.2388], ["N", 0.6667, 0.1667, 0.2388], ["N", 0.8333, 0.5, 0.2388], ["N", 0.0, 0.8333, 0.2388], ["N", 1.0, 0.3333, 0.2388], ["H", 0.3333, 1.0, 0.2609], ["H", 0.1667, 0.1667, 0.2609], ["H", 0.3333, 0.5, 0.2609], ["H", 0.5, 0.8333, 0.2609], ["H", 0.6667, 0.6667, 0.2609], ["H", 0.6667, 0.1667, 0.2609], ["H", 0.8333, 0.5, 0.2609], ["H", 0.0, 0.8333, 0.2609], ["H", 1.0, 0.3333, 0.2609], ["O", 0.1103, 0.5891, 0.9106], ["O", 0.4369, 0.8115, 0.8099], ["O", 0.7252, 0.3317, 0.8647], ["O", 0.2935, 0.0085, 0.7347], ["O", 0.597, 0.5702, 0.7429], ["O", 0.5449, 0.505, 0.6469], ["Al", 0.6961, 0.512, 0.7186], ["O", 0.5185, 0.6933, 0.7084], ["O", 0.0386, 0.6211, 0.8603], ["O", 0.49, 0.18, 0.9177], ["Al", 0.2733, 0.2995, 0.839], ["O", 0.6351, 0.3763, 0.8029], ["O", 0.283, 0.5107, 0.697], ["O", 0.0273, 0.5236, 0.6498], ["O", 0.5413, 0.4635, 0.9095], ["O", 0.0258, 0.5212, 0.9619], ["O", 0.2941, 0.1908, 0.6425], ["Sn", 0.6624, 0.1672, 0.9344], ["O", 0.6485, 0.3201, 0.9592], ["Al", 0.4286, 0.5084, 0.7191], ["O", 0.8645, 0.856, 0.9123], ["O", 0.5529, 0.7049, 0.9013], ["O", 0.1341, 0.3341, 0.6474], ["O", 0.6972, 0.8124, 0.6477], ["Sn", 0.8311, 0.9995, 0.9358], ["O", 0.8721, 0.3246, 0.8151], ["O", 0.1766, 0.549, 0.8142], ["Al", 0.2073, 0.7446, 0.8797], ["O", 0.9589, 0.5894, 0.8053], ["Sn", 0.8948, 0.4588, 0.888], ["O", 0.9818, 0.9992, 0.6488], ["Al", 0.0431, 0.9275, 0.8998], ["O", 0.3097, 0.6996, 0.755], ["O", 0.0099, 0.1553, 0.9144], ["Sn", 0.7287, 0.1748, 0.8461], ["Sn", 0.1669, 0.0144, 0.6692], ["O", 0.503, 0.9533, 0.7616], ["O", 0.4144, 0.3037, 0.7787], ["O", 0.7388, 0.6739, 0.6983], ["O", 0.4833, 0.0191, 0.9592], ["Al", 0.8571, 0.3724, 0.7183], ["O", 0.7798, 0.6713, 0.7888], ["O", 0.3543, 0.7032, 0.868], ["O", 0.777, 0.1057, 0.6493], ["O", 0.3388, 0.6531, 0.9598], ["O", 0.3283, 0.1742, 0.8339], ["Sn", 0.5868, 0.1045, 0.67], ["O", 0.0055, 0.382, 0.865], ["Al", 0.0076, 0.2413, 0.8819], ["Al", 0.4411, 0.943, 0.8331], ["Al", 0.1329, 0.4564, 0.6698], ["O", 0.6606, 0.9921, 0.9148], ["O", 0.4787, 0.95, 0.6434], ["Al", 0.0228, 0.4982, 0.8323], ["O", 0.0067, 0.0402, 0.962], ["O", 0.558, 0.1198, 0.82], ["Sn", 0.3233, 0.9878, 0.9302], ["O", 0.7294, 0.4038, 0.7447], ["Al", 0.4322, 0.5231, 0.8926], ["O", 0.8439, 0.51, 0.6987], ["Al", 0.1529, 0.1786, 0.9416], ["Al", 0.5165, 0.8529, 0.8922], ["Sn", 0.468, 0.3079, 0.6662], ["Al", 0.2478, 0.2891, 0.7727], ["Sn", 0.1631, 0.516, 0.7334], ["O", 0.5691, 0.9706, 0.86], ["O", 0.1886, 0.0633, 0.9189], ["Al", 0.6998, 0.6612, 0.6614], ["O", 0.8547, 0.102, 0.8627], ["Sn", 0.013, 0.673, 0.9382], ["O", 0.3631, 0.8626, 0.9052], ["Al", 0.4606, 0.202, 0.8057], ["Sn", 0.824, 0.4185, 0.7837], ["Sn", 0.0075, 0.6661, 0.6751], ["Sn", 0.586, 0.5161, 0.7849], ["Al", 0.959, 0.7441, 0.7934], ["O", 0.8452, 0.2955, 0.9144], ["O", 0.335, 0.2259, 0.9594], ["O", 0.5599, 0.5062, 0.9612], ["O", 0.7012, 0.8196, 0.9587], ["Sn", 0.2939, 0.8825, 0.7636], ["O", 0.8229, 0.1465, 0.7521], ["O", 0.321, 0.0004, 0.7995], ["O", 0.2869, 0.4263, 0.7466], ["O", 0.6524, 0.8491, 0.7543], ["Sn", 0.0971, 0.9638, 0.7333], ["O", 0.1013, 0.1223, 0.7617], ["Al", 0.509, 0.3381, 0.9399], ["O", 0.0787, 0.8001, 0.7631], ["O", 0.1478, 0.1122, 0.7022], ["O", 0.4845, 0.623, 0.7949], ["O", 0.1829, 0.6751, 0.6991], ["O", 0.4122, 0.1182, 0.6811], ["O", 0.8468, 0.6586, 0.6467], ["O", 0.1529, 0.3278, 0.9605], ["O", 0.0371, 0.9147, 0.8111], ["O", 0.9725, 0.4451, 0.7516], ["O", 0.0554, 0.9464, 0.8623], ["O", 0.2731, 0.8864, 0.8501], ["Sn", 0.9639, 0.0294, 0.8391], ["O", 0.7089, 0.1996, 0.7055], ["Al", 0.203, 0.9796, 0.8316], ["O", 0.7617, 0.9479, 0.7012], ["Sn", 0.6516, 0.0185, 0.73], ["O", 0.8377, 0.0119, 0.8079], ["O", 0.6285, 0.29, 0.6474], ["O", 0.7894, 0.1262, 0.9621], ["O", 0.5018, 0.9336, 0.6989], ["O", 0.1527, 0.8459, 0.647], ["Sn", 0.1868, 0.5021, 0.9385], ["Al", 0.7068, 0.7829, 0.723], ["Al", 0.4881, 0.7804, 0.7748], ["O", 0.1759, 0.8426, 0.9599], ["O", 0.8593, 0.6866, 0.9606], ["O", 0.2113, 0.322, 0.8066], ["O", 0.5101, 0.4126, 0.7028], ["O", 0.1118, 0.8151, 0.9046], ["O", 0.8409, 0.5775, 0.9119], ["O", 0.1184, 0.2096, 0.8586], ["Al", 0.8206, 0.9826, 0.6648], ["O", 0.0441, 0.8398, 0.696], ["O", 0.8878, 0.8787, 0.742], ["Sn", 0.3577, 0.6149, 0.83], ["O", 0.3934, 0.4722, 0.8537], ["Sn", 0.3853, 0.7351, 0.6858], ["Sn", 0.89, 0.0256, 0.7676], ["Sn", 0.6948, 0.6591, 0.9308], ["O", 0.2627, 0.431, 0.9078], ["O", 0.0167, 0.3924, 0.7016], ["O", 0.3161, 0.639, 0.6485]]}, "definitions": "The barrier for holes is the channel's valence edge less the insulator's, and that for electrons is the insulator's conduction edge less the channel's. By our own rule, the glass's valence edge passes over one filled level for every 20 anions, which in oxides usually puts it 0.2 to 0.7 eV under the highest, and with nitrogen can put it further. Its conduction edge passes over up to as many empty levels that are spread over fewer than ten atoms.", "run_times": ["r²SCAN and HSE06 on the channel's crystal (4 atoms): 11 s on 16 vCPUs (Intel Xeon).", "melt, quench and vibrations of the glass with PET-MAD, 6 runs (121 atoms): 2,527 to 3,013 s each on 4 vCPUs (AMD EPYC).", "r²SCAN relaxation of the glass in the DFT code, 6 runs (121 atoms): 102 to 208 s each on 16 vCPUs (AMD EPYC, Intel Xeon).", "levels of the glass in the DFT code, once with HSE06 and twice with dielectric-dependent PBE0, 6 runs (121 atoms): 276 to 430 s each on 16 vCPUs (AMD EPYC, Intel Xeon).", "melt and quench of the insulator on the channel with PET-MAD, 10 runs (298 atoms): 1,050 to 1,545 s each on 16 vCPUs (AMD EPYC).", "r²SCAN relaxation of the stack in the DFT code, 10 runs (388 atoms): 325 to 689 s each on 16 vCPUs (AMD EPYC, Intel Xeon)."]}